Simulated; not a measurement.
{"defect": "La in place of Al", "place": "2.9 Å from the electrode's outer plane at interface 1", "stack": "amorphous Al₂O₃ between W(110) electrodes with 6.2 more O per nm²", "series": ["La in place of the oxide's cation, in a stack of amorphous Al₂O₃ between W(110) electrodes with 6.2 more O per nm², by its depth", "Impurities in place of the oxide's cation at interface 1, in a stack of amorphous Al₂O₃ between W(110) electrodes with 6.2 more O per nm², by the element", "La in place of the oxide's cation at the interface, for amorphous Al₂O₃ between electrodes, by the electrode"], "model": "The clean cell has 259 atoms and an area of 114 Å², with sides of 10.4 and 11.0 Å. It repeats the electrode and the oxide with no vacuum, so it's a shorted capacitor with two interfaces, whose outer planes of metal are 19.1 Å apart. The electrode is 5 atomic planes of bcc W(110). It has r²SCAN's lattice. The oxide has 7 O atoms beyond its formula for each interface. So thin a glass lies partly in layers along the electrodes. The learned potential PET-MAD melted the oxide and cooled it over 19 ps to its bulk's density, with springs that kept the electrode whole and the layers from mixing. r²SCAN took the lowest of 3 such stacks, tried 14 local disturbances on it (none of the last round lowered it by over 0.06 eV), and relaxed its atoms and period. It is one model, and a real interface has many structures. A barrier comes from a straight line through the oxide's inner potentials, extended towards the metal, though in a glass they can bend. ", "method": "Plane-wave PAW DFT, with waves that fade out about a cutoff of 510 eV and end at 561, a shifted 2×2×1 k-mesh and 0.2 eV of Gaussian smearing, extrapolated to none. The meta-GGA r²SCAN relaxed all the atoms. The screened hybrid HSE06, the meta-GGA LAK and the GGA PBEsol are single points on its structures. Each functional's last run had a search for lower electronic states, and a free spin unless a note says otherwise. A hybrid gives the oxide the widest gap of these, and is the least suited to the metal. The learned potential PET-MAD relaxed 36 starts at this site. r²SCAN relaxed 4 of the resulting forms. Before r²SCAN's lowest form was chosen, another learned potential relaxed 64 distortions of the best so far, and r²SCAN relaxed 3 of the new forms that it gave. The lattice is the clean stack's. Every formation energy includes r²SCAN's step to a 4×4×1 mesh, which is +0.05 eV. The oxide's band edges are its bulk's in the same functional, lined up by the potential at its inner atoms. A glass's lie in the tails of its bands. The cell is neutral, so any charge on the defect comes from the electrodes, whose Fermi level sets it. Every value is for this cell's 8.8 × 10¹³ defects per cm², with no correction to a lone defect. Inside the oxide that density favours smaller charges, lowers a positive defect's levels and raises a negative one's. No value has vibrations or temperature.", "known_errors": "Against 10 measured barriers for electrons, in stacks with stoichiometric interfaces, HSE06 was 1.34 eV off on average (42% of their size), mostly too low. That failed our check, as it did no better between like cases than predicting no change. Against 8 measured barriers for electrons, in stacks with oxidised interfaces, HSE06 was 0.80 eV off on average (25% of their size), mostly too low. That failed our check, as it did no better between like cases than predicting no change. A defect's shift of the barrier had the measured sign in 9 of 9 cases in HSE06, as a median over sites, though 7 of those medians were under 0.1 eV. No formation energy or size of a shift was checked. Where this model's barriers differ from a real gate's, a defect inside the oxide can take another charge there, and its energy differs by about its charge times that. In r²SCAN, doubling the cell's area (at one k-point) lowered the formation energies of charged defects inside the oxide by 0.07 to 0.21 eV in HfO₂ (four cases, averaging 3.5% of their mean size) and by 0.4 to 0.5 eV in SiO₂ (three, 23%). It moved two in amorphous Al₂O₃ by −0.1 and +0.7 eV, the second of which had rebuilt the small cell's glass, and two at an interface by up to 0.06 eV. A harder search, from other random starts, agreed within 0.02 eV in 22 of 23 sampled cases, and lowered one O vacancy in a glass by 1.4 eV (23%). Both used only PET-MAD. Further starts from another learned potential lowered 5 of 50 cases by over 0.1 eV, by a median of 0.4 eV (19%) and up to 4.8, and the method says whether this case had those. No search annealed, so a lower form can still be missed, above all in a glass.", "notes": ["In r²SCAN the bonding also changed over 5 Å from the defect (5 bonds), which is particular to this model, and the bands' shifts include that dipole. Atoms there moved by up to 1.3 Å, so in another cell the energy could differ by half an eV or more."], "conventions": "A formation energy exchanges atoms with double hcp La and fcc Al. A solid element has its r²SCAN structure and no spin, and a hybrid's energy for a metal is a doubtful zero. Edges and peaks count from the Fermi level, and the near atoms' places from the defect, with z rising through the oxide from interface 1 to 2. The barrier runs from the Fermi level to the oxide's conduction edge. The bands' shift fades towards a far electrode because the two are shorted. The barrier's shift follows that of the bands back to the nearer interface, and a positive one raises the electrode's effective work function. A peak is one in the density of Kohn–Sham states on the oxide's atoms near the defect, between −5 and +2.8 eV, and isn't a charge transition level. An orbital of both spins that lay wholly on those atoms would count as two states.", "the_site_in_the_clean_stack_in_r²SCAN": [{"atom": "Al201", "bonds_angstrom": ["O 1.71", "O 1.74", "O 1.74", "O 1.78"], "bader_charge": 2.58}], "formation_energy_eV": {"HSE06": 0.06, "LAK": 0.38, "r²SCAN": 0.14, "PBEsol": -0.09}, "electron_barrier_of_the_clean_interface_eV": {"HSE06": 1.41, "LAK": 1.11, "r²SCAN": 1.11, "PBEsol": 0.68}, "shift_of_that_barrier_eV": {"HSE06": 0.31, "LAK": 0.28, "r²SCAN": 0.27, "PBEsol": 0.25}, "agreement_of_the_functionals": {"formation_energy": "opposite signs, with a spread of 0.47 eV, or 281% of its mean size", "shift_of_the_barrier": "the same sign in all, with a spread of 0.06 eV, or 22% of its mean size"}, "relaxed_structure": {"r²SCAN": {"bonds_angstrom": {"La260": {"O149": 2.22, "O228": 2.3, "O252": 2.32, "O184": 2.47, "O86": 2.57, "O162": 2.58, "O248": 3.08, "W66": 3.38}}, "new_bonds_between_host_atoms_angstrom": {"W78–O86": 2.04, "W79–O101": 2.02, "O86–Al219": 1.94, "Al96–O115": 2.03, "Al126–O228": 1.81, "O133–Al215": 2.2, "Al185–O229": 1.96, "O191–Al196": 1.98}, "broken_bonds_angstrom": {"W66–O86": 3.39, "W66–O181": 3.1, "W67–O101": 3.13, "W70–O252": 3.2, "W71–O252": 3.25, "Al96–O162": 3.19, "Al108–O123": 3.47, "Al127–O191": 2.74, "Al165–O228": 3.15}, "largest_move_of_a_host_atom_angstrom": {"within 5 Å": 1.56, "beyond": 1.29}, "near_atoms_angstrom": {"La260": [0.0, 0.0, 0.0], "O149": [1.6, -0.88, 1.27], "O228": [-1.29, 0.8, 1.72], "O252": [-2.11, -0.15, -0.96], "O184": [0.81, 2.28, 0.5], "O86": [-0.59, 1.92, -1.61], "O162": [-0.89, -2.17, 1.1], "O248": [2.28, 1.54, -1.39], "W67": [-1.56, 0.04, -2.87], "Al167": [2.62, 2.04, 0.44], "W66": [1.15, -0.56, -3.13], "O181": [3.17, -1.15, -0.84], "Al96": [1.45, -1.08, 2.99], "Al219": [0.04, 3.5, -0.67], "Al102": [3.35, -0.87, 0.95], "Al93": [-2.42, 2.14, 1.59], "Al165": [-3.57, -0.48, -0.05]}}}, "other_minima_without_the_electronic_search": {"r²SCAN": [{"eV_higher": 0.07, "bonded_to": "six O"}, {"eV_higher": 0.37, "bonded_to": "seven O"}, {"eV_higher": 0.42, "bonded_to": "seven O and two W"}, {"eV_higher": 0.79, "bonded_to": "six O and one W"}]}, "electrons": {"HSE06": {"oxide_edges_nearest_the_defect_in_the_clean_stack_eV": {"valence": -4.02, "conduction": 1.42}, "those_edges_as_the_layer_of_defects_shifts_them_eV": {"valence": -3.65, "conduction": 1.78}, "peaks_that_it_adds_in_that_gap": "none found", "bader_electrons_gained_by_the_electrode": 0.25, "bader_charges": {"La260": 2.15, "O149": -1.61, "O228": -1.61, "O252": -1.44, "O184": -1.68, "O86": -1.4, "O162": -1.67}, "their_changes_from_the_clean_stack": {"O149": 0.1, "O228": 0.09, "O252": -0.08, "O184": 0.07, "O86": 0.04, "O162": 0.04}, "spin_on_the_near_atoms_muB": 0.0, "shift_of_the_oxide's_bands_eV_by_distance_from_that_interface": {"4 Å": 0.35, "7 Å": 0.3, "10 Å": -0.01, "13 Å": 0.0, "15 Å": -0.01}}, "LAK": {"oxide_edges_nearest_the_defect_in_the_clean_stack_eV": {"valence": -3.37, "conduction": 1.11}, "those_edges_as_the_layer_of_defects_shifts_them_eV": {"valence": -3.02, "conduction": 1.46}, "peaks_that_it_adds_in_that_gap": "none found", "bader_electrons_gained_by_the_electrode": 0.22, "bader_charges": {"La260": 2.14, "O149": -1.62, "O228": -1.62, "O252": -1.44, "O184": -1.68, "O86": -1.4, "O162": -1.68}, "their_changes_from_the_clean_stack": {"O149": 0.11, "O228": 0.1, "O252": -0.06, "O184": 0.07, "O86": 0.04, "O162": 0.04}, "spin_on_the_near_atoms_muB": 0.0, "shift_of_the_oxide's_bands_eV_by_distance_from_that_interface": {"4 Å": 0.33, "7 Å": 0.29, "10 Å": -0.02, "13 Å": 0.0, "15 Å": -0.01}}, "r²SCAN": {"oxide_edges_nearest_the_defect_in_the_clean_stack_eV": {"valence": -3.25, "conduction": 1.12}, "those_edges_as_the_layer_of_defects_shifts_them_eV": {"valence": -2.92, "conduction": 1.46}, "peaks_that_it_adds_in_that_gap": "none found", "bader_electrons_gained_by_the_electrode": 0.26, "bader_charges": {"La260": 2.11, "O149": -1.61, "O228": -1.61, "O252": -1.42, "O184": -1.68, "O86": -1.37, "O162": -1.67}, "their_changes_from_the_clean_stack": {"O149": 0.11, "O228": 0.1, "O252": -0.08, "O184": 0.08, "O86": 0.05, "O162": 0.05}, "spin_on_the_near_atoms_muB": 0.0, "shift_of_the_oxide's_bands_eV_by_distance_from_that_interface": {"4 Å": 0.32, "7 Å": 0.28, "10 Å": -0.03, "13 Å": -0.01, "15 Å": -0.02}}, "PBEsol": {"oxide_edges_nearest_the_defect_in_the_clean_stack_eV": {"valence": -2.93, "conduction": 0.68}, "those_edges_as_the_layer_of_defects_shifts_them_eV": {"valence": -2.62, "conduction": 1.0}, "peaks_that_it_adds_in_that_gap": "none found", "bader_electrons_gained_by_the_electrode": 0.3, "bader_charges": {"La260": 2.03, "O149": -1.57, "O228": -1.56, "O252": -1.37, "O184": -1.64, "O86": -1.32, "O162": -1.63}, "their_changes_from_the_clean_stack": {"O149": 0.11, "O228": 0.11, "O252": -0.08, "O184": 0.09, "O86": 0.05, "O162": 0.05}, "spin_on_the_near_atoms_muB": 0.0, "shift_of_the_oxide's_bands_eV_by_distance_from_that_interface": {"4 Å": 0.29, "7 Å": 0.24, "10 Å": -0.03, "13 Å": -0.01, "15 Å": -0.02}}}, "run_times": ["search of the defect's forms with the learned potential PET-MAD (259 atoms): 539 s on 16 vCPUs (Intel Xeon).", "relaxation with r²SCAN, 9 runs (259 atoms): 66 to 740 s each on 16 vCPUs (AMD EPYC, AMD EPYC 9755, AMD EPYC 9R45, Intel Xeon, Intel Xeon Platinum 8488C).", "single point with r²SCAN, 3 runs (259 atoms): 133 to 547 s each on 32 vCPUs (AMD EPYC, Intel Xeon).", "relaxations with a learned potential, and not DFT (259 atoms): 17 s on one shared H100.", "single point with r²SCAN (259 atoms): 14 s on one H100.", "single point with HSE06 (259 atoms): 115 s on one H200.", "single point with HSE06 (259 atoms): 7,671 s on 60 vCPUs (Intel Xeon).", "single point with LAK, 2 runs (259 atoms): 511 to 1,684 s each on 32 vCPUs (AMD EPYC, AMD EPYC 9755).", "single point with PBEsol, 2 runs (259 atoms): 203 to 643 s each on 32 vCPUs (AMD EPYC, AMD EPYC 9755)."]}